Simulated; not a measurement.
{"formula": "BaInSn2", "space_group": "Pnma", "property": "relaxed structure and formation energy", "method": {"name": "r²SCAN", "program": "dft", "known_error": "On alloys and other crystals with few anions or none in our tests, it missed measured formation enthalpies by 0.05 eV per atom and volumes by 1.5% on average. Its competing phases and elements may have used any of our builds. Put on one zero, their energies agreed within 0.13 meV per atom in nine of ten, but about one magnetic run in fifty ended in another state."}, "notes": ["A learned potential took the relaxation's first steps, and DFT finished it. No distortion of lower symmetry was looked for, except any that an order of spins or orbitals brings, so the crystal may be unstable against one.", "The values with spin–orbit coupling rest on a further run, with no atom moved. All the others leave it out.", "The hull is built from a list of measured and predicted phases of these elements, in the same method. Most of those were relaxed by a learned potential and then loosely by DFT, which in a few left the potential's cell as it was.", "The states at the Fermi level are averaged over about 0.1 eV.", "A label such as Sn1 counts that element's sites, in the structure's order.", "The formation energy is relative to bcc Ba, tetragonal In and grey Sn.", "Our list of phases has no other structure of this formula, so none was compared.", "r²SCAN puts grey tin, the reference for Sn, about 0.1 eV per atom too far below white tin, the metal (against the real difference in Mehl et al., arXiv:2010.07168). So a metal's formation energy can be about 0.1 eV too high for each Sn atom, as our fit to measured intermetallics also finds, with a wide scatter. That changes its energy above the hull only where elemental Sn is a competing phase."], "structure": {"cell": {"a": 7.834, "b": 5.378, "c": 12.683}, "sites": [["Ba", "4c", 0.1465, 0.25, 0.1468], ["In", "4c", 0.1502, 0.25, 0.4244], ["Sn", "4c", 0.0353, 0.25, 0.6487], ["Sn", "4c", 0.1641, 0.25, 0.8646]], "relaxed_in": "r²SCAN", "before_relaxation": {"source": "a calculated one from the Alexandria database", "space_group": "Pnma", "cell": {"a": 7.802, "b": 5.438, "c": 12.777}, "sites": [["Ba", "4c", 0.1548, 0.25, 0.1489], ["In", "4c", 0.1577, 0.25, 0.4263], ["Sn", "4c", 0.0289, 0.25, 0.6498], ["Sn", "4c", 0.1535, 0.25, 0.8683]]}}, "values": {"formation_energy_eV_per_atom": -0.495, "energy_above_hull_meV_per_atom": 57, "cohesive_energy_eV_per_atom": 3.23, "band_gap_eV": 0.0, "states_at_fermi_level_per_eV_per_atom": 0.35, "unenhanced_sommerfeld_coefficient_mJ_per_K2_per_mol_of_atoms": 0.82, "density_g_per_cm3": 6.09, "volume_Å3_per_atom": 33.4, "magnetic_order": "none", "formation_energy_with_spin_orbit_eV_per_atom": -0.496, "band_gap_with_spin_orbit_eV": 0.0, "states_at_fermi_level_with_spin_orbit_per_eV_per_atom": 0.35, "dimensions_of_bonding": 3, "is_polar": false, "nearest_neighbours_Å": {"Sn–Sn": 2.91, "In–Sn": 2.98, "Ba–In": 3.52}, "neighbours": {"Ba": "5 In (1 at 3.52 and 4 at 3.99 to 4.21 Å) and 9 Sn at 3.58 to 4.13 Å [1 more Sn at 4.83 Å]", "In": "5 Sn (1 at 2.98, 2 at 3.15 and 2 at 3.19 Å), 5 Ba (1 at 3.52 and 4 at 3.99 to 4.21 Å) and 2 In at 4.06 Å", "Sn1": "2 Sn at 2.91 and 2.92 Å, 3 In (1 at 2.98 and 2 at 3.19 Å) and 4 Ba (2 at 3.67 and 2 at 4.00 Å)", "Sn2": "2 Sn at 2.91 and 2.92 Å, 2 In at 3.15 Å and 3 Ba (1 at 3.58 and 2 at 3.63 Å) [2 more Ba at 4.13 Å]"}, "lowest_mixture_of_other_formulas": [{"formula": "BaSn2", "space_group": "P-3m1", "share_of_atoms": 0.562, "formation_energy_eV_per_atom": -0.696, "structure_is_from": "the Materials Project"}, {"formula": "BaIn4", "space_group": "I4/mmm", "share_of_atoms": 0.312, "formation_energy_eV_per_atom": -0.513, "structure_is_from": "the Materials Project"}, {"formula": "Sn", "share_of_atoms": 0.125}], "energy_above_that_mixture_meV_per_atom": 57}, "notes_on_the_results": {"notes": ["The relaxed crystal is itself among the listed phases, one from Alexandria.", "No moments survive from a start with parallel spins."]}, "run_times": {"relaxation_and_ground_state": ["The learned potential PET-MAD, first guess at the structure, which DFT may not use (16 atoms): 15 s on 4 vCPUs (AMD EPYC).", "r²SCAN single point, 2 runs (16 atoms): 11 s (60 k-points, light settings) and 51 s (24 k-points, spin-polarised) on 4 vCPUs.", "r²SCAN single point, 2 runs (16 atoms): 9 s (60 k-points, spin-polarised, light settings) and 14 s (168 k-points) on 16 vCPUs (AMD EPYC).", "r²SCAN relaxation (16 atoms, 105 k-points, 6 steps): 23 s on 16 vCPUs (AMD EPYC).", "r²SCAN single point with band energies (16 atoms, 96 k-points, bands at 102 k-points): 33 s on 16 vCPUs (AMD EPYC).", "r²SCAN single point with density of states (16 atoms, 54 k-points, 432-point k-mesh for the density of states): 18 s on 16 vCPUs (AMD EPYC).", "r²SCAN+SOC single point with density of states (16 atoms, 54 k-points, 432-point k-mesh for the density of states): 66 s on 16 vCPUs (AMD EPYC).", "Together these used 49 vCPU-minutes."]}}